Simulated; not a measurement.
{"material": "amorphous Nb₀.₈Hf₀.₂O₂.₄ on GaN", "family": "amorphous insulators on GaN and silicon carbide", "design": {"channel": "GaN", "host": "Nb", "guest": "Hf", "share": 0.2, "nitrogen": 0}, "what": "one cell of amorphous Nb₀.₈Hf₀.₂O₂.₄", "formula": "Hf6Nb24O72", "method": "Quenched from the melt with the learned potential PET-MAD, which also gave the vibrations, and relaxed with its cell in r²SCAN (our DFT code). The gap with vibrations is from one snapshot, so its difference from the gap at rest is noisy. A gap is at Γ. It passes over one filled level for every 20 anions, and up to as many empty ones that are spread over fewer than ten atoms. The number of empty levels that are passed over is 0 in r²SCAN, 0 in HSE06, and in dielectric-dependent PBE0 0 at rest and 1 in the snapshot. So those four gaps may not all end on the same level. With no empty level passed over in each, and the same filled ones, the gaps would be 3.25, 4.26, 5.09 and 4.96 eV. Our DFT code is version 0.2.0, and VASP is version 6.6.1, in our patched build r10. PET-MAD gives forces in two ways, as the gradient of its energy and by a quicker direct prediction, which needn't agree with it. This cell was quenched with the gradient, and the glasses in the method's own check against measurements with the direct forces. The optical permittivity is from r²SCAN in VASP.", "check_against_measurements": {"summary": "Barriers for holes were compared with 18 photoemission values from three groups, mostly of simple oxides on GaN. A change of insulator within one group's values was 0.63 eV off, against 1.03 eV for predicting no change, but among the metal oxides alone it was hardly better than predicting no change. Barriers for electrons failed the same check (1.6 eV off, no better than no change), and oxynitrides, the interface's own dipole and the other properties are unchecked.", "properties": {"barrier for holes": {"bar": "missed, with an error in a change of 0.63 eV, where 0.5 was allowed and predicting no change gives 1.03", "least_change_taken_as_resolved": "0.65 eV"}}, "failed": {"barrier for electrons": "an error in a change of 1.63 eV, against a bar of 0.50 and 1.60 for predicting no change"}}, "known_limit": "Against 12 measured cases on GaN and SiC, ten of this method's conduction edges were within about 0.8 eV, as often high as low. MgO's was about 3 eV too low, and that of an oxide of Al and Ti 1.5 eV too high. So a change in the barrier for electrons between insulators was no better than predicting none.", "caveats": ["By our own rule, a cell is partly crystallised if its cations' strongest Bragg peak is over half a perfect crystal's. Glassy ones have 0.15 to 0.4 of it, and some lie between.", "The hybrid's gaps of these glasses can miss those of real films by about 2 eV either way. Silica's is 9.9 eV against a measured 8.9 (Afanas'ev and Stesmans, 2000), and MgO's barriers on GaN are 2.3 eV for holes and 0.1 for electrons, against a measured 1.2 and 2.8 (Supardan and colleagues, 2019)."], "quench_ps": 13.8, "partly_crystallised": false, "density_g_cm3": 4.433, "optical_permittivity_zz": 3.895, "gap_ev": {"r2scan": 3.251, "hse06": 4.264, "dielectric_dependent_pbe0": 5.089, "dielectric_dependent_pbe0_with_vibrations": 5.192}, "cations": {"Hf": {"anions_around": 5.333, "median_bond_angstrom": 2.038}, "Nb": {"anions_around": 5.292, "median_bond_angstrom": 1.929}}, "largest_force_left_ev_angstrom": 0.052, "structure_from_learned_potential": {"lattice_angstrom": [[11.874, 0.0, 0.0], [0.0, 11.874, 0.0], [0.0, 0.0, 11.874]], "sites_fractional": [["Hf", 0.5081, 0.1291, 0.4029], ["Nb", 0.0242, 0.2462, 0.4232], ["O", 0.4777, 0.2211, 0.7301], ["O", 0.9838, 0.9025, 0.5256], ["Nb", 0.8767, 0.4436, 0.0479], ["O", 0.9918, 0.3495, 0.6723], ["O", 0.2895, 0.6244, 0.8693], ["Nb", 0.0777, 0.5166, 0.3296], ["O", 0.0739, 0.9273, 0.3112], ["O", 0.2562, 0.4758, 0.0342], ["Hf", 0.9658, 0.1588, 0.9873], ["O", 0.0685, 0.0432, 0.9053], ["O", 0.2161, 0.7642, 0.3913], ["O", 0.8727, 0.6326, 0.0299], ["Nb", 0.8558, 0.3585, 0.7455], ["Nb", 0.0476, 0.8485, 0.6568], ["O", 0.0477, 0.4564, 0.0148], ["O", 0.946, 0.8106, 0.7661], ["O", 0.8233, 0.8302, 0.947], ["O", 0.9054, 0.2114, 0.8362], ["Nb", 0.4328, 0.5749, 0.8186], ["O", 0.1291, 0.3856, 0.2424], ["O", 0.6324, 0.0451, 0.804], ["O", 0.6652, 0.1052, 0.4783], ["O", 0.4349, 0.0408, 0.1455], ["O", 0.2397, 0.8918, 0.9315], ["O", 0.3471, 0.8029, 0.5743], ["O", 0.4217, 0.5965, 0.1271], ["Hf", 0.4779, 0.1018, 0.8383], ["O", 0.1118, 0.2392, 0.0171], ["Nb", 0.8392, 0.9382, 0.0663], ["Nb", 0.8817, 0.6696, 0.1944], ["O", 0.7393, 0.2425, 0.7186], ["Nb", 0.7772, 0.1017, 0.7852], ["Nb", 0.3227, 0.9323, 0.0575], ["O", 0.8247, 0.0491, 0.9356], ["O", 0.3109, 0.2623, 0.1332], ["O", 0.8876, 0.2922, 0.0718], ["O", 0.3652, 0.0021, 0.7453], ["Nb", 0.5525, 0.9145, 0.1829], ["Nb", 0.2727, 0.648, 0.1217], ["O", 0.2142, 0.9817, 0.4742], ["O", 0.5009, 0.3638, 0.0773], ["O", 0.6663, 0.6496, 0.4923], ["Nb", 0.5571, 0.5012, 0.0936], ["O", 0.1663, 0.9443, 0.7025], ["O", 0.4842, 0.2664, 0.4956], ["O", 0.5341, 0.1681, 0.9841], ["O", 0.9903, 0.3997, 0.41], ["O", 0.5422, 0.2089, 0.2506], ["Nb", 0.2086, 0.0346, 0.8441], ["O", 0.939, 0.5145, 0.204], ["Nb", 0.1419, 0.5501, 0.9092], ["Nb", 0.3249, 0.9535, 0.5911], ["O", 0.0148, 0.6169, 0.8412], ["O", 0.2027, 0.1767, 0.7683], ["Nb", 0.1825, 0.352, 0.097], ["O", 0.7851, 0.465, 0.6586], ["O", 0.7651, 0.6549, 0.778], ["Nb", 0.0736, 0.8096, 0.4046], ["O", 0.9968, 0.679, 0.3319], ["O", 0.1686, 0.4302, 0.8092], ["O", 0.5455, 0.9811, 0.3196], ["O", 0.9387, 0.048, 0.1142], ["O", 0.4422, 0.024, 0.5273], ["O", 0.5322, 0.6535, 0.7248], ["O", 0.2941, 0.8013, 0.1516], ["Hf", 0.5817, 0.6462, 0.349], ["O", 0.5482, 0.7714, 0.2408], ["Nb", 0.4603, 0.2017, 0.12], ["O", 0.4288, 0.4282, 0.7846], ["O", 0.1484, 0.6693, 0.0262], ["O", 0.2239, 0.0106, 0.167], ["O", 0.194, 0.5907, 0.2413], ["O", 0.6983, 0.9557, 0.1326], ["O", 0.1692, 0.5466, 0.4514], ["O", 0.1191, 0.227, 0.5374], ["O", 0.56, 0.4558, 0.6039], ["O", 0.3389, 0.1184, 0.3446], ["O", 0.1002, 0.1693, 0.307], ["Nb", 0.875, 0.6995, 0.8708], ["Hf", 0.1619, 0.3147, 0.6889], ["Hf", 0.6611, 0.5834, 0.6412], ["O", 0.9092, 0.8227, 0.155], ["O", 0.8567, 0.4366, 0.8854], ["O", 0.7222, 0.4735, 0.0758], ["O", 0.424, 0.6286, 0.4213], ["O", 0.5342, 0.5675, 0.9445], ["O", 0.7904, 0.9181, 0.4072], ["O", 0.828, 0.0181, 0.6622], ["Nb", 0.4542, 0.3418, 0.6292], ["Nb", 0.2978, 0.6525, 0.5096], ["O", 0.3315, 0.0799, 0.9459], ["O", 0.7493, 0.6707, 0.2604], ["Nb", 0.2047, 0.0498, 0.3171], ["O", 0.2991, 0.3573, 0.6059], ["Nb", 0.7993, 0.0332, 0.4951], ["O", 0.9007, 0.1537, 0.4466], ["O", 0.5828, 0.5144, 0.2532], ["O", 0.4706, 0.8752, 0.0379], ["O", 0.3262, 0.5877, 0.6396], ["O", 0.1126, 0.7332, 0.5802]]}, "structure_after_r2scan": {"lattice_angstrom": [[11.744, -0.012, -0.244], [-0.012, 12.496, -0.025], [-0.244, -0.025, 11.372]], "sites_fractional": [["Hf", 0.5347, 0.1092, 0.4075], ["Nb", 0.0417, 0.2877, 0.3833], ["O", 0.4827, 0.23, 0.7381], ["O", 0.9311, 0.0235, 0.5222], ["Nb", 0.8595, 0.4211, 0.0582], ["O", 0.9859, 0.3294, 0.7018], ["O", 0.2961, 0.6078, 0.9245], ["Nb", 0.0892, 0.5352, 0.3383], ["O", 0.0891, 0.9531, 0.3282], ["O", 0.231, 0.4442, 0.0467], ["Hf", 0.9602, 0.1539, 0.0189], ["O", 0.0657, 0.0677, 0.9082], ["O", 0.1887, 0.7611, 0.4], ["O", 0.8552, 0.6435, 0.0216], ["Nb", 0.8393, 0.335, 0.7514], ["Nb", 0.9819, 0.9208, 0.6479], ["O", 0.0111, 0.4416, 0.9863], ["O", 0.9557, 0.8084, 0.7488], ["O", 0.8967, 0.8407, 0.9687], ["O", 0.8834, 0.2059, 0.8696], ["Nb", 0.4237, 0.5605, 0.8243], ["O", 0.1327, 0.3858, 0.2703], ["O", 0.6243, 0.0404, 0.809], ["O", 0.7021, 0.1048, 0.4628], ["O", 0.4536, 0.0247, 0.132], ["O", 0.2326, 0.905, 0.9083], ["O", 0.3218, 0.8117, 0.5837], ["O", 0.4132, 0.5813, 0.1417], ["Hf", 0.476, 0.1092, 0.8378], ["O", 0.1032, 0.245, 0.0341], ["Nb", 0.8675, 0.9273, 0.0965], ["Nb", 0.8745, 0.6562, 0.1887], ["O", 0.7437, 0.2138, 0.7086], ["Nb", 0.7748, 0.0911, 0.8125], ["Nb", 0.3273, 0.9266, 0.0417], ["O", 0.8141, 0.0489, 0.9798], ["O", 0.3211, 0.2365, 0.1463], ["O", 0.8838, 0.283, 0.1051], ["O", 0.356, 0.0196, 0.733], ["Nb", 0.5652, 0.8965, 0.1742], ["Nb", 0.2747, 0.6428, 0.0983], ["O", 0.2363, 0.0212, 0.4788], ["O", 0.4948, 0.3482, 0.1052], ["O", 0.6705, 0.6471, 0.5051], ["Nb", 0.5481, 0.4813, 0.1146], ["O", 0.126, 0.9706, 0.6924], ["O", 0.4948, 0.2412, 0.4993], ["O", 0.544, 0.1746, 0.9858], ["O", 0.9953, 0.4265, 0.4189], ["O", 0.5727, 0.1893, 0.2536], ["Nb", 0.1964, 0.0485, 0.8354], ["O", 0.9353, 0.5118, 0.1929], ["Nb", 0.1172, 0.527, 0.9164], ["Nb", 0.3406, 0.959, 0.5815], ["O", 0.0015, 0.6051, 0.825], ["O", 0.2063, 0.19, 0.7689], ["Nb", 0.1963, 0.3252, 0.1283], ["O", 0.7768, 0.4474, 0.6662], ["O", 0.7711, 0.6645, 0.7741], ["Nb", 0.0506, 0.8154, 0.363], ["O", 0.9879, 0.6562, 0.337], ["O", 0.1761, 0.4438, 0.7928], ["O", 0.5855, 0.9771, 0.3063], ["O", 0.9824, 0.028, 0.1252], ["O", 0.4755, 0.9933, 0.5212], ["O", 0.5392, 0.6293, 0.7453], ["O", 0.2874, 0.7889, 0.1211], ["Hf", 0.5826, 0.647, 0.3546], ["O", 0.5341, 0.7705, 0.2508], ["Nb", 0.4734, 0.1815, 0.1285], ["O", 0.42, 0.4248, 0.7797], ["O", 0.1173, 0.6415, 0.0279], ["O", 0.2373, 0.9953, 0.1628], ["O", 0.1943, 0.5873, 0.2341], ["O", 0.7074, 0.8878, 0.1083], ["O", 0.1797, 0.5608, 0.4723], ["O", 0.1048, 0.2489, 0.5219], ["O", 0.5513, 0.4519, 0.5938], ["O", 0.3685, 0.1043, 0.3294], ["O", 0.1341, 0.1874, 0.2817], ["Nb", 0.892, 0.7066, 0.8635], ["Hf", 0.1607, 0.3191, 0.6846], ["Hf", 0.6632, 0.5698, 0.6506], ["O", 0.9403, 0.8045, 0.2025], ["O", 0.8086, 0.404, 0.8977], ["O", 0.714, 0.4635, 0.1026], ["O", 0.4267, 0.644, 0.4391], ["O", 0.5246, 0.5416, 0.9609], ["O", 0.8303, 0.9859, 0.2767], ["O", 0.8603, 0.998, 0.7295], ["Nb", 0.4561, 0.3356, 0.6192], ["Nb", 0.3007, 0.6659, 0.5233], ["O", 0.3325, 0.0782, 0.9444], ["O", 0.741, 0.6645, 0.2579], ["Nb", 0.2185, 0.0615, 0.307], ["O", 0.3001, 0.3517, 0.5905], ["Nb", 0.8393, 0.0768, 0.4001], ["O", 0.9051, 0.2108, 0.3582], ["O", 0.5738, 0.5087, 0.2805], ["O", 0.4684, 0.8626, 0.0213], ["O", 0.3234, 0.6097, 0.6673], ["O", 0.9911, 0.8262, 0.5131]]}, "run_times": ["r²SCAN and HSE06 on the channel's crystal in our DFT code (4 atoms): 11 s on 16 vCPUs (Intel Xeon).", "melt and quench of the insulator on the channel with PET-MAD, 10 runs (279 atoms): 1,127 to 3,699 s each on 16 vCPUs (AMD EPYC).", "r²SCAN relaxation of the stack in our DFT code, 10 runs (369 atoms): 445 to 781 s each on 16 vCPUs (AMD EPYC, Intel Xeon).", "melt, quench and vibrations of the glass with PET-MAD, on its energy's gradient, 6 runs (102 atoms): 3,603 to 4,443 s each on 4 vCPUs (AMD EPYC).", "r²SCAN relaxation of the glass in our DFT code, 6 runs (102 atoms): 138 to 469 s each on 16 vCPUs (AMD EPYC, Intel Xeon).", "levels of the glass in our DFT code, once with HSE06 and twice with dielectric-dependent PBE0, 6 runs (102 atoms): 282 to 791 s each on 16 vCPUs (AMD EPYC, Intel Xeon)."]}